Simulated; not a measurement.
{"formula": "Ba4SrTe5", "space_group": "R-3m", "property": "refractive index and optical absorption", "method": {"name": "r²SCAN+rVV10 by independent particles, moved to HSE06's gap, without excitons, local fields, phonons or spin–orbit coupling", "program": "dft", "known_error": "In our tests on 54 crystals with direct gaps over 1.2 eV, it missed the refractive index measured below the gap by 3% on average, while Abbe numbers were about a quarter too high, and absorption near the edge was often only half the measured."}, "notes": ["The onsets share the error of HSE06's gap. In our tests on 150 semiconductors to which it gave 1 to 4 eV, HSE06 missed the measured gap by 0.3 eV on average, and was up to about 1 eV too narrow in ionic ones.", "Coordinates of k are in the reciprocal axes of the conventional cell.", "The remaining notes are on the crystal's structure and ground state.", "The gap in r²SCAN+rVV10 is typically 20 to 30% too narrow, by our tests.", "With spin–orbit coupling a gap in r²SCAN+rVV10 is usually too narrow, so it needn't be nearer the real one than the gap without."], "caution": "Some of these results are doubtful; see the notes after them.", "structure": {"cell": {"a": 4.91, "c": 60.21}, "sites": [["Ba", "6c", 0, 0, 0.2007], ["Ba", "6c", 0, 0, 0.398], ["Sr", "3a", 0, 0, 0], ["Te", "3b", 0, 0, 0.5], ["Te", "6c", 0, 0, 0.0987], ["Te", "6c", 0, 0, 0.3026]], "relaxed_in": "r²SCAN+rVV10", "starting_structure": "a guess, made by putting other elements into another crystal's structure, and relaxing or resizing it with learned potentials"}, "values": {"refractive_index_at_long_wavelengths": 2.33, "electronic_permittivity": 5.41, "refractive_index_at_589_nm": 2.53, "refractive_index_at_589_nm_by_polarisation": {"across c": 2.52, "along c": 2.53}, "birefringence_at_long_wavelengths": 0.003, "birefringence_at_589_nm": 0.004, "abbe_number": null, "onset_of_direct_absorption_at_1_per_μm_eV": 2.77, "onset_above_band_gap_eV": 0.48, "onset_of_direct_absorption_at_10_per_μm_eV": 2.93, "direct_absorption_at_589_nm_per_μm": 0, "efficiency_of_an_ideal_solar_cell_0.5_μm_thick_by_direct_absorption_percent": 6.0}, "ground_state": {"method": "r²SCAN+rVV10", "program": "dft", "energy_above_hull_meV_per_atom": 5, "magnetic_order": "none"}, "notes_on_the_results": {"notes": ["Every transition is moved up by 0.43 eV, which makes the least direct gap 2.77 eV, as in HSE06. The band gap in HSE06 is 2.29 eV, and without phonons nothing is absorbed between the two.", "The transition across r²SCAN+rVV10's least direct gap, at the zone-boundary point k = (0, 0.5, 1), is allowed: its Kane energy 2|p|²/m is 3.28 eV, as a mean over polarisations (3.2 across c and 3.3 along c). That is summed over the 2 transitions within about 0.03 eV of the lowest.", "Up to 10 eV, the mean ε₂, smoothed, has peaks of 8.6 at 5.9 eV and 1.9 at 9.5 eV.", "The mean index rises by 0.2238 from 656 to 486 nm, for an Abbe number of 6.8, which doesn't count, since with phonons the crystal would absorb some of that light across its indirect gap.", "Sunlight (AM1.5G) offers 9.1 mA/cm² above the band gap of 2.29 eV, of which a film 500 nm thick on a mirror, with no reflection at its front, absorbs 3.3 by direct transitions. With only the radiative loss of a perfect absorber with that gap, a film's efficiency would be 6.0%. With so indirect a gap a real film also absorbs with a phonon's help, as silicon does, and could be far more efficient.", "Spin–orbit coupling, which is left out, narrows the least direct gap by 0.28 eV, and may move the onsets by as much.", "The remaining notes are on the crystal's structure and ground state.", "Learned potentials relaxed some other structures of this formula and put them higher, and DFT didn't calculate them, so one may still be lower."]}, "run_times": {"this_property": ["HSE06 single point with band energies (10 atoms, 25 k-points, bands at 3 k-points): 26 s on 16 vCPUs (AMD EPYC).", "r²SCAN+rVV10 single point with independent-particle optics, 2 runs (10 atoms, 49 k-points): 28 s (1 k-point for the optics, 48 empty bands) and 8.2 min (95 empty bands) on 4 vCPUs (AMD EPYC).", "Together these used 41 vCPU-minutes."]}}